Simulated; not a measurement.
{"case": "Sb in place of N at the interface of Pd(001) on GaN(0001)", "method": "The results below are calculated by density functional theory, and not measured. Each follows the name of its functional. The learned potential PET-MAD relaxed 100 starting structures. From its lowest, undistorted sites and forms found in other regions, r²SCAN in our DFT code (PAW, 500 eV, Gaussian smearing of 0.1 eV) relaxed 9 to 0.02 eV/Å on a shifted 4×2 k-mesh, and gave the listed sites' values on 7×4. The slab has a dipole correction. Its two ends are held, at the distance that PET-MAD's relaxation or else the clean cell gave, unless r²SCAN's stress across it was over 0.3 GPa and so reset that. HSE06, also in our DFT code, ran on the whole cell at r²SCAN's structures. Its value is its difference from r²SCAN on 2×2, added to r²SCAN's. Taking that on 2×2 with another shift instead moves the energies and shifts that are given by up to 0.13 eV. For 3 of HSE06's sites our DFT code warned that a state with a gap or unpaired electrons might lie lower, which wasn't pursued. Band edges are the bulk crystal's in the same functional, placed in the cell by the potential at its atoms. For the lower density, only each region's lowest site, and any undistorted rival of a distorted one, were relaxed again by r²SCAN in a wider cell, with spin where they had it and values on 3×3. The meshes leave a change of under about 0.03 eV between the densities unresolved. A site has spin only where a moment is given. Nothing has spin–orbit coupling.", "check_against_measurements": "Too few measurements were found to check this method on compounds: r²SCAN missed 5 measured shifts of the barrier, all but one by hydrogen at an unknown density, by 0.06 eV (root mean square), against 0.14 eV for guessing no change. At contacts on Si and Ge the same method failed its checks of both segregation energies and shifts. No measurement tested a segregation or partition energy at a contact on a compound, which site is lowest, the barriers themselves, or any value in HSE06 or at the lower density.", "numerical_checks": "In 24 cases at contacts, r²SCAN single points in VASP came within 0.08 eV of our DFT code's for one segregation energy each and any shift, and a finer k-mesh moved those by up to 0.04 eV. A longer search found no lower site for that energy but for a form of Se in Si that only a dense sheet can take. A slab thinner by a fifth moved four dopants' energies at one contact by up to 0.07 eV from the semiconductor's interior and 0.13 eV from the metal's.", "limits": "This is one ordered interface at 0 K, with one dopant atom in each cell. It has no steps, dislocations, vacancies, clusters or second phases, which can dominate a real sample, and nothing tests whether so much of the dopant would dissolve.", "interface": "Calculated figures here are r²SCAN's, unless another method is named. Pd (fcc, space group Fm-3m, with a = 3.91 Å before straining) is laid with its (001) face on GaN(0001), and its [1 1 0] direction along the semiconductor's [−2 1 1 0]. The semiconductor has r²SCAN's own lattice, and the contact is strained to fit it, by +2.5% along that direction and −0.3% across it, with a shear strain of 3.2%. This orientation was picked because it fits a small cell, and needn't be the one in which a real film grows. The GaN ends in a plane of 8 Ga. The next plane has 9 Pd, and the one over it 9 Pd. The bonds from the semiconductor to the contact, up to 1.2 times the sum of the covalent radii, are 21 Ga–Pd of 2.52 to 3.09 Å. The slab has 24 Å of the semiconductor under 15 Å of the contact. The contact's far face is held on the strained crystal's sites, and is bare. The clean slab is calculated without spin, though r²SCAN would give the contact moments of up to 0.4 μB an atom, which the real metal lacks. Hydrogen closes 6 of the 8 bonds of the semiconductor's far face, and lone pairs fill the rest. A thick or doped crystal would screen the semiconductor's polarisation, but this slab doesn't, so an electron's energy falls by 0.035 eV for each Å of depth. The learned potential PET-MAD searched over where the contact begins and how the two lie, with single atoms of Pd added or removed, and r²SCAN relaxed 3 of its lowest structures. The lowest of those was taken. Short anneals with that potential then found no lower arrangement of the same atoms. The search may have missed a lower structure, and kept only abrupt ones, so any mixing or further reaction of the two crystals is left out. The structure wasn't compared with a measured one.", "definitions": "The segregation energy is that of the cell with Sb on the lowest site found at the interface, less that with it on the lowest found in one side's interior, both in place of N. It is negative where the dopant prefers the interface, which reaches from about 4.6 Å under the boundary to 4.0 Å over it. The boundary is the height at which GaN, below, meets Pd. The energies in sites count from that lowest site at the interface. Every cell is neutral and has one dopant, so in an interior too the dopants form a sheet. Its carriers can pass to the other side, 1 to 2 nm away, so that reference isn't a bulk crystal's at a set Fermi level. The shift is the doped cell's barrier for electrons less the clean cell's, from the electrostatic potential at the deep atoms of each side, so that it includes any band bending in the first 1 to 2 nm. The barrier for holes changes by as much the other way. A barrier lies between the Fermi level and a band edge of bulk GaN, and is negative where the Fermi level is in that band. It wasn't tried in place of Ga or Pd or as an interstitial, where it may lie lower.", "warnings": ["HSE06 had a coarse k-mesh here, on which other contacts' shifts were up to about 0.1 eV off.", "Some of these results are doubtful; see the notes after them."], "dopant_density_in_1e14_per_cm2": 1.42, "segregation_energy_eV": {"from the interior of GaN": {"r2SCAN": -5.58, "HSE06": -6.28}}, "electron_barrier_shift_eV": {"r2SCAN": -0.3, "HSE06": -0.38}, "lowest_site_at_the_interface": {"relaxed_in": "r2SCAN", "place": "the interface", "sort": "in place of N", "height_over_the_boundary_A": -1.4, "neighbours": "2 N at 2.08 to 2.10 Å, 2 Pd at 2.53 to 2.76 Å and 1 Ga at 2.75 Å", "replaces_atom": 135, "moved_off_that_site_A": 1.5, "largest_move_of_another_atom_A": 3.0}, "barriers_eV": {"r2SCAN": {"clean": {"for electrons": 1.34, "for holes": 1.01}, "doped": {"for electrons": 1.04, "for holes": 1.31}}, "HSE06": {"clean": {"for electrons": 1.81, "for holes": 1.38}, "doped": {"for electrons": 1.43, "for holes": 1.76}}}, "at_a_lower_density_in_r2SCAN": {"dopant_density_in_1e14_per_cm2": 0.71, "segregation_energy_eV": {"from the interior of GaN": -5.2}, "electron_barrier_shift_eV": -0.12, "neighbours_at_the_interface": "2 N at 2.08 Å, 2 Pd at 2.54 to 2.75 Å and 1 Ga at 2.83 Å"}, "sites": [{"relaxed_in": "r2SCAN", "place": "the interior of GaN", "sort": "in place of N", "height_over_the_boundary_A": -12.2, "neighbours": "4 Ga at 2.36 to 2.38 Å", "replaces_atom": 74, "counts_as_the_interface": false, "energy_eV": {"r2SCAN": 5.58, "HSE06": 6.28}, "raises_the_upper_ends_levels_against_the_lowers_by_eV": {"r2SCAN": 0.25}}, {"relaxed_in": "r2SCAN", "place": "the sixth atomic layer of GaN", "sort": "in place of N", "height_over_the_boundary_A": -7.0, "neighbours": "4 Ga at 2.37 to 2.38 Å", "replaces_atom": 132, "counts_as_the_interface": false, "energy_eV": {"r2SCAN": 5.46}, "raises_the_upper_ends_levels_against_the_lowers_by_eV": {"r2SCAN": 0.31}}, {"relaxed_in": "r2SCAN", "place": "the fourth atomic layer of GaN", "sort": "in place of N", "height_over_the_boundary_A": -4.4, "neighbours": "4 Ga at 2.39 to 2.40 Å", "replaces_atom": 158, "counts_as_the_interface": true, "energy_eV": {"r2SCAN": 5.11, "HSE06": 5.87}, "electron_barrier_shift_eV": {"r2SCAN": -0.25, "HSE06": -0.13}}, {"relaxed_in": "r2SCAN", "place": "the interface", "sort": "in place of N", "height_over_the_boundary_A": -1.4, "neighbours": "2 N at 2.08 to 2.10 Å, 2 Pd at 2.53 to 2.76 Å and 1 Ga at 2.75 Å", "replaces_atom": 135, "moved_off_that_site_A": 1.5, "largest_move_of_another_atom_A": 3.0, "counts_as_the_interface": true, "energy_eV": {"r2SCAN": 0.0, "HSE06": 0.0}, "electron_barrier_shift_eV": {"r2SCAN": -0.3, "HSE06": -0.38}}, {"relaxed_in": "r2SCAN", "place": "the second atomic layer of GaN", "sort": "in place of N", "height_over_the_boundary_A": -0.7, "neighbours": "3 Ga at 2.60 to 2.88 Å and 4 Pd at 2.61 to 2.83 Å", "replaces_atom": 135, "moved_off_that_site_A": 1.2, "largest_move_of_another_atom_A": 1.5, "counts_as_the_interface": true, "energy_eV": {"r2SCAN": 1.5}, "electron_barrier_shift_eV": {"r2SCAN": -0.26}}, {"relaxed_in": "r2SCAN", "place": "the interface", "sort": "in place of N", "height_over_the_boundary_A": 1.2, "neighbours": "6 Pd at 2.46 to 2.72 Å and 1 Ga at 2.88 Å", "replaces_atom": 165, "moved_off_that_site_A": 3.2, "largest_move_of_another_atom_A": 1.1, "counts_as_the_interface": true, "energy_eV": {"r2SCAN": 1.03}, "electron_barrier_shift_eV": {"r2SCAN": -0.81}}], "change_in_an_electrons_potential_energy": {"about": "In r²SCAN, with the dopant on that lowest site: the median over the other atoms in slices of 4 Å, against the deep atoms of GaN.", "height_over_the_boundary_A": [-25, -22, -18, -14, -10, -6, -2, 2, 6, 10, 14, 16], "eV": [0.0, 0.0, 0.0, 0.0, 0.0, 0.01, 0.03, 0.21, 0.33, 0.3, 0.31, 0.3]}, "structures": {"about": "Cartesian positions in Å, both relaxed in r²SCAN. The doped one has the lowest site at the interface, and began from PET-MAD's relaxed structure. Atoms count from 1.", "cell": [[-6.3657, 0.0, 0.0], [3.1829, -11.0258, 0.0], [0.0, 0.0, 55.5548]], "boundary_z": 32.58, "held_atoms": [1, 2, 9, 10, 17, 18, 25, 26, 33, 34, 41, 42, 49, 50, 57, 58, 65, 66, 67, 68, 69, 70, 198, 199, 204, 205, 210, 211, 216, 217, 222, 223, 228, 229, 234, 235, 240, 241, 246, 247], "clean": ["Ga -1.651 -8.303 8.101", "N -3.171 -9.187 7.460", "Ga -1.584 -8.268 13.301", "N -1.573 -8.263 10.058", "Ga -3.173 -9.185 10.696", "N -3.174 -9.185 12.648", "N -1.584 -8.268 15.247", "Ga -3.175 -9.187 15.895", "Ga -3.171 -5.426 8.103", "N 1.604 -6.429 7.519", "Ga -3.174 -5.508 13.301", "N -3.172 -5.521 10.059", "Ga 1.606 -6.434 10.714", "N 1.600 -6.429 12.657", "N -3.175 -5.511 15.247", "Ga 1.600 -6.430 15.895", "Ga -4.698 -2.791 8.101", "N 0.012 -3.673 7.520", "Ga -4.763 -2.756 13.301", "N -4.770 -2.750 10.058", "Ga 0.010 -3.662 10.713", "N 0.009 -3.674 12.657", "N -4.766 -2.755 15.247", "Ga 0.008 -3.673 15.895", "Ga 1.675 -8.303 8.100", "N 0.012 -9.180 7.522", "Ga 1.602 -8.268 13.301", "N 1.594 -8.263 10.057", "Ga 0.010 -9.176 10.714", "N 0.009 -9.187 12.657", "N 1.600 -8.268 15.247", "Ga 0.008 -9.186 15.895", "Ga 0.012 -5.518 8.144", "N -1.581 -6.430 7.519", "Ga 0.009 -5.511 13.305", "N 0.010 -5.507 10.061", "Ga -1.585 -6.434 10.714", "N -1.581 -6.429 12.657", "N 0.008 -5.511 15.249", "Ga -1.584 -6.430 15.895", "Ga -1.644 -2.791 8.101", "N -3.171 -3.669 7.463", "Ga -1.584 -2.756 13.301", "N -1.575 -2.750 10.059", "Ga -3.173 -3.673 10.697", "N -3.174 -3.673 12.649", "N -1.584 -2.755 15.247", "Ga -3.175 -3.674 15.895", "Ga 0.012 -11.021 8.145", "N -4.764 -0.917 7.519", "Ga 0.009 -11.024 13.304", "N 0.010 -11.023 10.062", "Ga -4.772 -0.921 10.714", "N -4.764 -0.916 12.657", "N 0.008 -11.024 15.249", "Ga -4.767 -0.917 15.895", "Ga -3.171 -10.947 8.100", "N -1.578 -0.917 7.519", "Ga -3.174 -11.021 13.301", "N -6.355 -0.004 10.058", "Ga -1.573 -0.921 10.714", "N -1.583 -0.916 12.657", "N -3.175 -11.024 15.247", "Ga -1.583 -0.917 15.895", "H 1.619 -6.418 6.500", "H 0.011 -3.691 6.502", "H 0.011 -9.200 6.503", "H -1.595 -6.419 6.500", "H -4.747 -0.907 6.501", "H -1.595 -0.907 6.501", "Ga -1.585 -8.269 18.488", "N -3.176 -9.187 17.840", "Ga -1.587 -8.270 23.672", "N -1.586 -8.269 20.433", "Ga -3.178 -9.188 21.081", "N -3.179 -9.189 23.026", "Ga -3.176 -5.512 18.488", "N 1.598 -6.431 17.840", "Ga -3.178 -5.513 23.673", "N -3.178 -5.513 20.433", "Ga 1.597 -6.432 21.081", "N 1.596 -6.432 23.026", "Ga -4.768 -2.756 18.488", "N 0.007 -3.674 17.840", "Ga -4.770 -2.757 23.674", "N -4.769 -2.756 20.433", "Ga 0.006 -3.675 21.081", "N 0.004 -3.676 23.026", "Ga 1.598 -8.268 18.488", "N 0.007 -9.187 17.840", "Ga 1.595 -8.270 23.674", "N 1.597 -8.269 20.433", "Ga 0.006 -9.188 21.080", "N 0.005 -9.188 23.025", "Ga 0.007 -5.512 18.487", "N -1.585 -6.431 17.840", "Ga 0.004 -5.513 23.673", "N 0.006 -5.513 20.433", "Ga -1.586 -6.431 21.080", "N -1.587 -6.432 23.025", "Ga -1.585 -2.756 18.488", "N -3.176 -3.674 17.841", "Ga -1.588 -2.757 23.672", "N -1.586 -2.756 20.433", "Ga -3.178 -3.675 21.080", "N -3.179 -3.676 23.026", "Ga 0.007 -11.025 18.487", "N -4.768 -0.918 17.840", "Ga 0.004 -11.026 23.672", "N 0.005 -11.026 20.433", "Ga -4.769 -0.919 21.080", "N -4.770 -0.919 23.026", "Ga -3.176 -11.025 18.488", "N -1.585 -0.918 17.840", "Ga -3.179 -11.026 23.675", "N -3.177 -11.025 20.433", "Ga -1.586 -0.919 21.080", "N -1.587 -0.919 23.026", "Ga -1.583 -8.270 28.875", "N -1.588 -8.270 25.616", "Ga -3.177 -9.188 26.267", "N -3.176 -9.187 28.213", "N -1.572 -8.263 30.833", "Ga -3.195 -9.195 31.464", "Ga -3.177 -5.516 28.865", "N -3.179 -5.514 25.618", "Ga 1.595 -6.431 26.265", "N 1.595 -6.431 28.211", "N -3.171 -5.505 30.819", "Ga 1.585 -6.441 31.477", "Ga -4.774 -2.761 28.853", "N -4.771 -2.758 25.620", "Ga 0.001 -3.675 26.265", "N -0.002 -3.675 28.210", "N -4.773 -2.749 30.799", "Ga 0.002 -3.680 31.515", "Ga 1.589 -8.273 28.848", "N 1.594 -8.271 25.621", "Ga 0.001 -9.191 26.266", "N -0.002 -9.193 28.211", "N 1.596 -8.271 30.784", "Ga 0.023 -9.182 31.583", "Ga -0.002 -5.514 28.856", "N 0.002 -5.514 25.619", "Ga -1.589 -6.435 26.267", "N -1.591 -6.437 28.213", "N 0.009 -5.517 30.797", "Ga -1.576 -6.430 31.560", "Ga -1.590 -2.755 28.868", "N -1.590 -2.757 25.617", "Ga -3.179 -3.677 26.268", "N -3.179 -3.679 28.215", "N -1.579 -2.757 30.817", "Ga -3.187 -3.674 31.514", "Ga 0.005 -11.024 28.876", "N 0.003 -11.026 25.616", "Ga -4.769 -0.919 26.267", "N -4.767 -0.919 28.214", "N 0.017 -11.022 30.832", "Ga -4.788 -0.921 31.478", "Ga -6.368 -0.005 28.847", "N -3.180 -11.027 25.621", "Ga -1.591 -0.920 26.265", "N -1.595 -0.921 28.210", "N -3.184 -11.022 30.786", "Ga -1.578 -0.914 31.561", "Pd 1.801 -9.853 33.587", "Pd -2.600 -10.452 35.563", "Pd -3.825 -0.038 37.519", "Pd -2.052 -8.637 33.638", "Pd -0.114 -9.221 35.594", "Pd 1.839 -9.832 37.515", "Pd 0.381 -7.385 33.591", "Pd -4.011 -8.010 35.554", "Pd -2.058 -8.615 37.516", "Pd 0.058 -1.286 33.605", "Pd -4.365 -1.871 35.570", "Pd -2.408 -2.487 37.518", "Pd -3.832 -0.032 33.640", "Pd -1.880 -0.648 35.591", "Pd 0.071 -1.260 37.513", "Pd -4.871 -3.747 33.615", "Pd -2.947 -4.319 35.577", "Pd -0.991 -4.935 37.515", "Pd -2.424 -2.462 33.631", "Pd -0.463 -3.106 35.576", "Pd -4.882 -3.715 37.511", "Pd -3.452 -6.202 33.625", "Pd -1.529 -6.770 35.588", "Pd 0.424 -7.382 37.515", "Pd -1.019 -4.915 33.615", "Pd 0.950 -5.563 35.559", "Pd -3.471 -6.166 37.511", "Pd -1.874 -0.652 39.434", "Pd 0.071 -1.266 41.363", "Pd -4.347 -1.881 43.294", "Pd -2.399 -2.497 45.216", "Pd -0.452 -3.114 47.128", "Pd -4.872 -3.726 49.055", "Pd -2.584 -10.451 39.438", "Pd -3.818 -0.041 41.363", "Pd -1.871 -0.657 43.293", "Pd 0.076 -1.272 45.216", "Pd -4.342 -1.889 47.128", "Pd -2.397 -2.501 49.055", "Pd -0.107 -9.225 39.434", "Pd 1.839 -9.841 41.363", "Pd -2.579 -10.457 43.294", "Pd -3.813 -0.047 45.216", "Pd -1.866 -0.663 47.128", "Pd 0.079 -1.276 49.055", "Pd -0.458 -3.104 39.434", "Pd -4.880 -3.716 41.364", "Pd -2.933 -4.331 43.294", "Pd -0.985 -4.948 45.216", "Pd 0.963 -5.564 47.128", "Pd -3.458 -6.176 49.055", "Pd -4.353 -1.876 39.437", "Pd -2.403 -2.492 41.363", "Pd -0.456 -3.107 43.293", "Pd -4.875 -3.722 45.216", "Pd -2.927 -4.339 47.128", "Pd -0.982 -4.951 49.055", "Pd 0.956 -5.554 39.437", "Pd -3.465 -6.166 41.364", "Pd -1.518 -6.781 43.294", "Pd 0.430 -7.398 45.216", "Pd -3.988 -8.014 47.128", "Pd -2.043 -8.627 49.055", "Pd -2.939 -4.325 39.434", "Pd -0.990 -4.941 41.363", "Pd 0.958 -5.557 43.294", "Pd -3.460 -6.173 45.217", "Pd -1.513 -6.789 47.128", "Pd 0.433 -7.402 49.055", "Pd -3.997 -8.002 39.439", "Pd -2.049 -8.616 41.364", "Pd -0.103 -9.232 43.293", "Pd 1.844 -9.848 45.216", "Pd -2.574 -10.464 47.128", "Pd -3.811 -0.051 49.055", "Pd -1.524 -6.774 39.433", "Pd 0.425 -7.391 41.363", "Pd -3.993 -8.007 43.294", "Pd -2.045 -8.623 45.217", "Pd -0.098 -9.239 47.128", "Pd 1.847 -9.852 49.055"], "doped": ["Ga -1.651 -8.303 7.770", "N -3.171 -9.187 7.129", "Ga -1.581 -8.201 12.973", "N -1.572 -8.230 9.727", "Ga -3.171 -9.150 10.366", "N -3.171 -9.121 12.319", "N -1.580 -8.172 14.919", "Ga -3.171 -9.088 15.568", "Ga -3.171 -5.426 7.772", "N 1.604 -6.429 7.187", "Ga -3.171 -5.441 12.972", "N -3.171 -5.489 9.730", "Ga 1.608 -6.399 10.385", "N 1.602 -6.365 12.328", "N -3.171 -5.415 14.919", "Ga 1.604 -6.332 15.568", "Ga -4.698 -2.791 7.770", "N 0.012 -3.673 7.189", "Ga -4.760 -2.688 12.973", "N -4.768 -2.718 9.727", "Ga 0.012 -3.626 10.383", "N 0.012 -3.610 12.327", "N -4.762 -2.659 14.920", "Ga 0.012 -3.574 15.568", "Ga 1.675 -8.303 7.769", "N 0.012 -9.180 7.191", "Ga 1.605 -8.201 12.973", "N 1.595 -8.230 9.727", "Ga 0.012 -9.140 10.383", "N 0.012 -9.123 12.327", "N 1.604 -8.172 14.919", "Ga 0.012 -9.087 15.568", "Ga 0.012 -5.518 7.813", "N -1.581 -6.430 7.188", "Ga 0.012 -5.444 12.977", "N 0.012 -5.475 9.730", "Ga -1.584 -6.399 10.385", "N -1.578 -6.365 12.328", "N 0.012 -5.415 14.922", "Ga -1.580 -6.332 15.568", "Ga -1.644 -2.791 7.770", "N -3.171 -3.669 7.132", "Ga -1.581 -2.688 12.973", "N -1.574 -2.718 9.727", "Ga -3.171 -3.638 10.367", "N -3.171 -3.609 12.320", "N -1.579 -2.659 14.919", "Ga -3.171 -3.575 15.568", "Ga 0.012 -11.021 7.814", "N -4.764 -0.917 7.188", "Ga 0.012 -10.957 12.976", "N 0.012 -10.991 9.732", "Ga -4.771 -0.886 10.384", "N -4.762 -0.852 12.328", "N 0.012 -10.928 14.921", "Ga -4.762 -0.818 15.568", "Ga -3.171 -10.947 7.769", "N -1.578 -0.917 7.188", "Ga -3.171 -10.954 12.973", "N -6.354 0.028 9.728", "Ga -1.571 -0.886 10.384", "N -1.580 -0.852 12.328", "N -3.171 -10.928 14.919", "Ga -1.579 -0.818 15.568", "H 1.619 -6.418 6.169", "H 0.011 -3.691 6.170", "H 0.011 -9.200 6.172", "H -1.595 -6.419 6.169", "H -4.747 -0.907 6.170", "H -1.595 -0.907 6.170", "Ga -1.580 -8.138 18.162", "N -3.171 -9.059 17.514", "Ga -1.581 -8.075 23.355", "N -1.580 -8.111 20.109", "Ga -3.172 -9.025 20.760", "N -3.173 -8.997 22.707", "Ga -3.171 -5.381 18.162", "N 1.604 -6.303 17.514", "Ga -3.171 -5.327 23.342", "N -3.171 -5.353 20.109", "Ga 1.602 -6.271 20.755", "N 1.600 -6.244 22.700", "Ga -4.761 -2.624 18.162", "N 0.013 -3.545 17.514", "Ga -4.759 -2.560 23.347", "N -4.760 -2.595 20.109", "Ga 0.014 -3.513 20.753", "N 0.017 -3.484 22.699", "Ga 1.603 -8.138 18.162", "N 0.012 -9.059 17.514", "Ga 1.600 -8.077 23.358", "N 1.603 -8.111 20.109", "Ga 0.011 -9.026 20.759", "N 0.010 -8.998 22.705", "Ga 0.012 -5.381 18.160", "N -1.580 -6.303 17.514", "Ga 0.010 -5.319 23.346", "N 0.012 -5.353 20.106", "Ga -1.579 -6.270 20.753", "N -1.578 -6.243 22.698", "Ga -1.579 -2.624 18.163", "N -3.170 -3.546 17.514", "Ga -1.569 -2.557 23.346", "N -1.578 -2.595 20.109", "Ga -3.169 -3.512 20.758", "N -3.165 -3.484 22.706", "Ga 0.012 -10.894 18.162", "N -4.762 -0.789 17.514", "Ga 0.011 -10.831 23.356", "N 0.012 -10.865 20.109", "Ga -4.762 -0.754 20.757", "N -4.763 -0.725 22.704", "Ga -3.171 -10.894 18.163", "N -1.579 -0.789 17.514", "Ga -3.170 -10.830 23.360", "N -3.170 -10.865 20.109", "Ga -1.579 -0.754 20.757", "N -1.578 -0.722 22.704", "Ga -1.597 -8.003 28.574", "N -1.584 -8.046 25.299", "Ga -3.174 -8.959 25.958", "N -3.181 -8.930 27.898", "N -1.641 -7.919 30.512", "Ga -3.264 -8.795 31.232", "Ga -3.186 -5.279 28.504", "N -3.174 -5.306 25.284", "Ga 1.590 -6.206 25.945", "N 1.571 -6.170 27.890", "N -3.278 -5.180 30.465", "Ga 1.501 -6.174 31.266", "Ga -4.689 -2.532 28.480", "N -4.751 -2.533 25.295", "Ga 0.028 -3.453 25.942", "N 0.052 -3.418 27.907", "Sb -3.577 -3.166 30.912", "Ga -0.514 -3.530 31.583", "Ga 1.576 -8.014 28.532", "N 1.594 -8.050 25.305", "Ga -0.001 -8.966 25.960", "N -0.018 -8.939 27.902", "N 1.537 -7.943 30.452", "Ga -0.024 -8.802 31.306", "Ga -0.009 -5.247 28.604", "N 0.005 -5.287 25.293", "Ga -1.579 -6.209 25.951", "N -1.581 -6.174 27.899", "N -0.069 -5.182 30.553", "Ga -1.683 -6.130 31.314", "Ga -1.542 -2.485 28.495", "N -1.556 -2.522 25.293", "Ga -3.146 -3.461 25.893", "N -3.106 -3.449 27.818", "N -1.672 -2.408 30.436", "Ga -4.648 -4.559 33.836", "Ga -0.014 -10.754 28.608", "N 0.007 -10.804 25.303", "Ga -4.761 -0.694 25.959", "N -4.764 -0.682 27.925", "N -0.069 -10.676 30.557", "Ga -4.896 -0.118 31.598", "Ga -6.357 0.264 28.574", "N -3.168 -10.802 25.309", "Ga -1.583 -0.679 25.960", "N -1.594 -0.640 27.909", "N -3.234 -10.679 30.501", "Ga -1.647 -0.534 31.250", "Pd 1.854 -9.520 33.352", "Pd -2.534 -10.606 35.456", "Pd -3.815 -0.145 37.491", "Pd -1.801 -9.011 33.355", "Pd -0.035 -9.315 35.495", "Pd 1.888 -9.942 37.522", "Pd 0.412 -7.336 33.424", "Pd -3.941 -8.137 35.553", "Pd -2.012 -8.770 37.493", "Pd -0.650 -0.987 33.442", "Pd -4.292 -2.069 35.516", "Pd -2.358 -2.655 37.482", "Pd -3.503 -0.273 33.621", "Pd -1.885 -0.750 35.689", "Pd 0.118 -1.391 37.465", "Pd -5.072 -2.420 32.817", "Pd -2.866 -4.581 35.558", "Pd -0.965 -5.068 37.478", "Pd -2.485 -2.902 33.436", "Pd -0.398 -3.159 35.387", "Pd -4.864 -3.835 37.470", "Pd -3.279 -6.601 33.353", "Pd -1.504 -7.002 35.478", "Pd 0.434 -7.573 37.564", "Pd -0.920 -5.067 33.556", "Pd 0.930 -5.806 35.676", "Pd -3.421 -6.337 37.536", "Pd -1.847 -0.768 39.409", "Pd 0.090 -1.361 41.358", "Pd -4.334 -1.946 43.292", "Pd -2.393 -2.528 45.218", "Pd -0.452 -3.114 47.128", "Pd -4.872 -3.726 49.055", "Pd -2.554 -10.576 39.441", "Pd -3.798 -0.146 41.369", "Pd -1.859 -0.723 43.292", "Pd 0.081 -1.302 45.218", "Pd -4.342 -1.889 47.128", "Pd -2.397 -2.501 49.055", "Pd -0.089 -9.362 39.468", "Pd 1.861 -9.942 41.367", "Pd -2.566 -10.524 43.293", "Pd -3.809 -0.077 45.214", "Pd -1.866 -0.663 47.128", "Pd 0.079 -1.276 49.055", "Pd -0.425 -3.206 39.414", "Pd -4.855 -3.795 41.348", "Pd -2.916 -4.385 43.285", "Pd -0.975 -4.975 45.214", "Pd 0.963 -5.564 47.128", "Pd -3.458 -6.176 49.055", "Pd -4.315 -1.989 39.412", "Pd -2.378 -2.579 41.348", "Pd -0.441 -3.164 43.289", "Pd -4.867 -3.751 45.216", "Pd -2.927 -4.339 47.128", "Pd -0.982 -4.951 49.055", "Pd 0.979 -5.653 39.418", "Pd -3.439 -6.242 41.355", "Pd -1.502 -6.831 43.287", "Pd 0.437 -7.425 45.211", "Pd -3.988 -8.014 47.128", "Pd -2.043 -8.627 49.055", "Pd -2.907 -4.440 39.414", "Pd -0.963 -5.017 41.356", "Pd 0.976 -5.607 43.284", "Pd -3.453 -6.198 45.213", "Pd -1.513 -6.789 47.128", "Pd 0.433 -7.402 49.055", "Pd -3.962 -8.124 39.462", "Pd -2.028 -8.707 41.377", "Pd -0.088 -9.293 43.289", "Pd 1.850 -9.876 45.212", "Pd -2.573 -10.464 47.128", "Pd -3.811 -0.051 49.055", "Pd -1.490 -6.892 39.445", "Pd 0.450 -7.471 41.364", "Pd -3.979 -8.061 43.286", "Pd -2.039 -8.650 45.209", "Pd -0.098 -9.239 47.128", "Pd 1.847 -9.852 49.055"]}, "notes_on_the_results": {"warnings": ["The clean cell has a built-in field, so its band edges are followed to the boundary, and in r²SCAN its barriers change by 0.03 eV for each Å by which that is placed differently.", "In r²SCAN a site about halfway to the interior of GaN differs from the like site there by −0.13 eV, so that reference depends on its depth or its neighbours.", "In r²SCAN the segregation energy from GaN changes by +0.38 eV at the lower density, so the main value isn't a lone dopant's.", "With spin, a site in the fourth atomic layer of GaN kept a moment, but the metal turned magnetic too. It is given without spin, and so lies somewhat too high."]}, "run_times": ["r²SCAN relaxation in our DFT code, 22 runs (247 atoms): 719 to 4,482 s each on 16 vCPUs (AMD EPYC, Intel Xeon).", "search of the dopant's sites with the learned potential PET-MAD (247 atoms): 581 s on 16 vCPUs (Intel Xeon).", "run in our DFT code that needed a larger machine (247 atoms): 5,373 s on 16 vCPUs (AMD EPYC).", "r²SCAN relaxation in our DFT code (247 atoms): 1,472 s on 32 vCPUs (AMD EPYC).", "r²SCAN single point in our DFT code, 10 runs (247 atoms): 794 to 1,366 s each on 32 vCPUs (AMD EPYC).", "HSE06 single point in our DFT code, 8 runs (247 atoms): 483 to 702 s each on 60 vCPUs (AMD EPYC, Intel Xeon).", "r²SCAN single point in our DFT code, 8 runs (247 atoms): 270 to 447 s each on 16 vCPUs (AMD EPYC).", "r²SCAN relaxation in our DFT code, 3 runs (494 atoms): 447 to 1,975 s each on 60 vCPUs (AMD EPYC, Intel Xeon).", "r²SCAN single point in our DFT code, 3 runs (494 atoms): 598 to 1,462 s each on 60 vCPUs (AMD EPYC, Intel Xeon).", "r²SCAN band edges of a bulk crystal in our DFT code, 2 runs (4 atoms): 7 to 9 s each on 16 vCPUs (AMD EPYC).", "HSE06 band edges of a bulk crystal in our DFT code (4 atoms): 11 s on 16 vCPUs (AMD EPYC)."]}